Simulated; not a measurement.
{"material": "amorphous Al₈₁Ta₁₄Nb₅ oxide", "family": "amorphous high-κ oxides", "design": {"base": "Al", "second": "Ta", "second_percent": 14, "third": "Nb", "third_percent": 5, "fourth": null, "fourth_percent": 0, "nitrogen": 0}, "nominal_atomic_percent": {"Al": 30.11, "Nb": 1.86, "O": 62.83, "Ta": 5.2}, "method": "One cell of this glass, which learned potentials quenched from the melt and DFT then relaxed. One cell's values scatter about the glass's. Springs kept the hot anions from pairing. So fast a quench leaves more disorder than a real glass has, and the composition may really crystallise or unmix. VASP then calculated the cells in r²SCAN+rVV10 at one k-point, without spin. A cell counts as relaxed if no force is over 0.15 eV/Å. A learned potential proposes how the ions follow a strain or a field, and directions in which it slides are pinned. That can leave one cell's modulus a fifth too high. The moduli are Voigt's averages, an upper bound. Neighbours are counted within 1.32 times the cation's usual distance to its three nearest anions, and their means are over the cations. The mean bond length averages each kind of bond's median. The formation energy is from the elements' crystals and molecules, whose runs had their own cutoff and k-meshes, with no correction. The electrons' responses are plain r²SCAN's. The spectrum is of independent electrons on a finer mesh, with the empty bands raised by HSE06's shift. Tauc's line is fitted where α is 30,000 to 200,000 per cm, and no gap is given where it ends well below the cells' lowest transitions. The index is at 633 nm, from ε∞ in a finite field, with that spectrum's dispersion.", "check_against_measurements": {"summary": "Against measurements on dense films and bulk glasses of oxides and oxynitrides, this method's mean error, and its root-mean-square error in a change, were: density 1% low and 5% (45 cases); Young's modulus 18% low and 21% (29 cases); index 1% high and 3% (34 cases); dielectric constant κ 3% low and 37% (76 cases); Tauc gap 13% low and 23% (31 cases, and 1 with no value). Over amorphous materials of all sorts, they were 1% high and 2% for 50 bond lengths, and 1% high and 13% for 53 coordination numbers. No formation energy or thermal conductivity was compared.", "properties": {"density": {"bar": "met", "least_change_taken_as_resolved": "12%"}, "Young's modulus": {"bar": "missed, with an error in a change of 21% (23% among films), against a bar of 11% and 64% for predicting no change", "least_change_taken_as_resolved": "26%"}, "refractive index": {"bar": "missed, with an error in a change of 4.1% among films, against a bar of 3.5% and 19% for predicting no change", "least_change_taken_as_resolved": "7%"}, "dielectric constant κ": {"bar": "missed, with an error in a change of 37% (45% among films), against a bar of 15% and 90% for predicting no change", "least_change_taken_as_resolved": "57%"}, "Tauc gap": {"bar": "missed, with an error in a change of 23%, against a bar of 9% and 39% for predicting no change", "least_change_taken_as_resolved": "26%"}, "mean bond length": {"bar": "missed, with an error in a change of 2.7% among films, against a bar of 2% and 22% for predicting no change", "least_change_taken_as_resolved": "4%"}, "mean coordination number": {"bar": "missed, with an error in a change of 13% (15% among films), against a bar of 10% and 69% for predicting no change", "least_change_taken_as_resolved": "17%"}}}, "atoms_in_the_cell": {"Al": 29, "Nb": 2, "O": 61, "Ta": 5}, "density_g_per_cm3": 4.398, "youngs_modulus_gpa": 153.094, "mean_coordination": 4.722, "mean_bond_length_angstrom": 1.851, "formation_energy_ev_per_atom": -3.174, "static_dielectric_constant": 10.451, "refractive_index": 1.814, "tauc_gap_ev": 5.174, "bulk_modulus_gpa": 123.169, "shear_modulus_gpa": 59.208, "electronic_dielectric_constant": 3.212, "hse06_gap_between_levels_at_gamma_ev": 4.744, "failures": [], "structure_from_the_learned_potential": {"cubic_cell_side_angstrom": 10.238, "positions_angstrom": {"Al": [[5.596, 7.178, 4.527], [0.761, 1.939, 4.998], [2.485, 6.257, 9.214], [7.302, 2.322, 2.794], [0.515, 5.171, 7.857], [2.982, 8.653, 3.897], [2.2, 9.192, 9.63], [5.426, 5.255, 6.445], [7.793, 9.223, 5.374], [9.214, 6.728, 5.769], [0.058, 9.552, 3.296], [7.151, 7.466, 7.776], [2.957, 3.561, 7.89], [9.678, 5.559, 0.423], [2.859, 0.649, 7.028], [5.189, 2.093, 9.11], [5.029, 5.527, 9.306], [7.836, 4.529, 8.087], [3.807, 3.05, 5.128], [6.277, 7.398, 1.533], [6.846, 4.47, 0.546], [1.507, 7.403, 6.186], [4.408, 8.233, 7.548], [3.381, 5.687, 3.094], [6.954, 0.064, 8.419], [1.309, 7.411, 1.63], [7.107, 4.949, 3.709], [10.227, 2.162, 7.87], [10.028, 9.499, 7.613]], "Nb": [[8.911, 8.812, 0.143], [4.706, 0.075, 1.237]], "O": [[2.911, 0.02, 0.615], [7.686, 3.185, 4.31], [5.913, 3.752, 9.438], [5.464, 2.314, 5.302], [4.285, 0.064, 6.021], [3.965, 7.202, 3.643], [0.949, 0.634, 7.368], [0.47, 9.114, 9.237], [4.854, 7.063, 6.246], [6.047, 6.047, 0.437], [8.284, 0.116, 9.594], [7.638, 7.476, 6.083], [4.992, 8.53, 1.122], [9.905, 7.19, 1.104], [4.352, 2.253, 0.716], [9.17, 5.504, 7.208], [10.202, 8.025, 6.711], [6.383, 1.57, 7.689], [6.758, 3.926, 2.179], [3.986, 4.184, 6.591], [0.796, 5.463, 9.58], [4.049, 9.84, 3.209], [6.041, 8.808, 8.0], [6.131, 8.909, 4.589], [8.321, 9.874, 7.109], [8.367, 7.62, 9.023], [0.587, 0.948, 3.56], [5.688, 0.504, 9.836], [2.276, 7.579, 0.201], [1.613, 2.789, 1.704], [4.108, 6.978, 8.799], [6.367, 5.864, 8.028], [0.678, 6.311, 5.076], [7.564, 8.548, 1.333], [10.084, 9.911, 1.504], [0.572, 3.531, 4.292], [3.159, 4.231, 3.967], [5.715, 5.318, 4.732], [9.148, 8.833, 4.327], [3.093, 9.352, 8.104], [9.617, 4.69, 1.932], [2.423, 1.986, 5.75], [3.392, 4.678, 9.203], [1.678, 5.963, 2.574], [8.722, 2.085, 1.805], [8.594, 2.908, 7.958], [3.919, 1.992, 3.511], [3.962, 4.866, 1.664], [6.121, 1.002, 2.561], [9.546, 1.983, 6.024], [1.502, 8.559, 2.933], [0.208, 1.864, 9.73], [8.69, 5.645, 4.338], [6.85, 4.056, 6.64], [2.425, 8.654, 5.518], [3.602, 1.945, 8.213], [6.603, 6.65, 3.044], [1.862, 6.292, 7.5], [1.173, 3.543, 7.663], [7.263, 0.71, 5.031], [8.306, 4.831, 9.847]], "Ta": [[0.159, 5.097, 3.577], [0.151, 1.589, 1.293], [5.292, 0.522, 4.494], [3.418, 3.099, 2.075], [7.545, 2.333, 6.17]]}}, "structure_relaxed_by_dft": {"cubic_cell_side_angstrom": 10.246, "positions_angstrom": {"Al": [[5.601, 7.18, 4.534], [0.771, 1.94, 5.005], [2.492, 6.267, 9.223], [7.31, 2.321, 2.801], [0.518, 5.178, 7.866], [2.978, 8.659, 3.896], [2.191, 9.206, 9.64], [5.429, 5.258, 6.454], [7.803, 9.237, 5.373], [9.219, 6.731, 5.777], [0.066, 9.568, 3.291], [7.152, 7.469, 7.778], [2.965, 3.562, 7.893], [9.693, 5.548, 0.429], [2.865, 0.649, 7.04], [5.189, 2.087, 9.132], [5.035, 5.539, 9.318], [7.846, 4.538, 8.097], [3.811, 3.05, 5.12], [6.283, 7.403, 1.537], [6.854, 4.469, 0.546], [1.501, 7.414, 6.191], [4.411, 8.248, 7.552], [3.379, 5.7, 3.086], [6.953, 0.062, 8.429], [1.308, 7.415, 1.631], [7.114, 4.95, 3.713], [10.243, 2.17, 7.879], [10.033, 9.513, 7.611]], "Nb": [[8.915, 8.812, 0.14], [4.699, 0.078, 1.248]], "O": [[2.9, 0.024, 0.618], [7.683, 3.192, 4.316], [5.917, 3.753, 9.452], [5.466, 2.312, 5.312], [4.292, 0.05, 6.039], [3.968, 7.21, 3.652], [0.952, 0.639, 7.369], [0.463, 9.124, 9.238], [4.865, 7.071, 6.255], [6.065, 6.053, 0.436], [8.282, 0.108, 9.602], [7.645, 7.488, 6.087], [4.999, 8.539, 1.133], [9.916, 7.183, 1.102], [4.369, 2.243, 0.717], [9.18, 5.509, 7.217], [10.203, 8.031, 6.718], [6.389, 1.577, 7.71], [6.763, 3.928, 2.182], [3.99, 4.182, 6.589], [0.803, 5.46, 9.591], [4.041, 9.85, 3.214], [6.046, 8.816, 7.999], [6.138, 8.916, 4.593], [8.327, 9.892, 7.11], [8.365, 7.633, 9.024], [0.6, 0.953, 3.562], [5.685, 0.486, 9.842], [2.271, 7.589, 0.197], [1.626, 2.798, 1.702], [4.117, 6.992, 8.811], [6.374, 5.866, 8.036], [0.678, 6.32, 5.08], [7.579, 8.541, 1.344], [10.092, 9.923, 1.503], [0.588, 3.535, 4.315], [3.181, 4.24, 3.961], [5.73, 5.322, 4.744], [9.158, 8.855, 4.323], [3.09, 9.36, 8.116], [9.622, 4.681, 1.941], [2.433, 1.984, 5.752], [3.402, 4.686, 9.198], [1.676, 5.973, 2.579], [8.732, 2.081, 1.811], [8.607, 2.917, 7.97], [3.927, 1.99, 3.51], [3.958, 4.891, 1.648], [6.13, 0.998, 2.562], [9.558, 1.989, 6.027], [1.507, 8.573, 2.921], [0.208, 1.865, 9.729], [8.692, 5.649, 4.349], [6.858, 4.061, 6.653], [2.414, 8.667, 5.515], [3.605, 1.945, 8.223], [6.608, 6.651, 3.049], [1.859, 6.31, 7.51], [1.182, 3.553, 7.669], [7.267, 0.714, 5.036], [8.313, 4.838, 9.856]], "Ta": [[0.158, 5.1, 3.59], [0.159, 1.594, 1.292], [5.293, 0.519, 4.506], [3.434, 3.116, 2.074], [7.555, 2.336, 6.189]]}}, "run_times": ["melt and quench on the learned potential PET-MAD-S 1.6 (with VASP's single points, to correct its pressure), 6 runs (97 to 102 atoms): 6,316 to 11,788 s each on 4 vCPUs (AMD EPYC).", "r²SCAN+rVV10 relaxation in VASP, 6 runs (97 to 102 atoms): 196 to 523 s each on 16 vCPUs (AMD EPYC, Intel Xeon).", "r²SCAN response to a field in VASP, 4 runs (97 to 102 atoms): 880 to 1,964 s each on 16 vCPUs (AMD EPYC, Intel Xeon).", "r²SCAN+rVV10 force constants in VASP, 4 runs (97 to 102 atoms): 391 to 697 s each on 16 vCPUs (AMD EPYC, Intel Xeon).", "r²SCAN+rVV10 elastic constants in VASP, 6 runs (97 to 102 atoms): 801 to 1,617 s each on 16 vCPUs (AMD EPYC).", "HSE06 levels in VASP, 4 runs (97 to 102 atoms): 98 to 212 s each on 16 vCPUs (AMD EPYC, Intel Xeon).", "r²SCAN optical spectrum in VASP, 4 runs (97 to 102 atoms): 339 to 778 s each on 16 vCPUs (AMD EPYC, Intel Xeon)."]}